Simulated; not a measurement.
{"formula": "La2Co9Al", "space_group": "Cmmm", "property": "magnetic ground state among collinear orders", "method": {"name": "r²SCAN", "program": "dft", "known_error": "On metals of V to Ni other than oxides and halides in our tests, it told rightly whether a magnet has a net moment or is an antiferromagnet in 82 of 96, made strong magnets' net moments 14% too large on average, and gave moments to 13 of 22 that have no magnetic order. Its competing phases and elements may have used any of our builds. Put on one zero, their energies agreed within 0.13 meV per atom in nine of ten, but about one magnetic run in fifty ended in another state."}, "notes": ["The moments are spins alone, and a site's is that within a sphere whose radius is about 0.4 of its atom's shortest bond.", "A label such as Co1 counts that element's sites, in the structure's order.", "Moments that are too large can reverse the polarisation's sign, as they do in iron.", "r²SCAN puts the magnetic metals Cr, Fe and Co too low in energy beside many of their compounds, so one that has been made can seem unstable, most of all where that element is among its competing phases.", "In our tests r²SCAN made most magnetic metals' net moments too large, a few by over half. A weak moment can be several times too large, and even a large one may not be real."], "caution": "Some of these results are doubtful; see the notes after them.", "structure": {"cell": {"a": 4.984, "b": 9.17, "c": 7.923}, "sites": [["La", "4k", 0, 0, 0.2354], ["Co", "2b", 0.5, 0, 0], ["Co", "4e", 0.25, 0.25, 0], ["Co", "4f", 0.25, 0.25, 0.5], ["Co", "8n", 0, 0.3058, 0.2482], ["Al", "2c", 0.5, 0, 0.5]], "relaxed_in": "r²SCAN", "starting_structure": "a guess, made by putting other elements into another crystal's structure, and relaxing or resizing it with learned potentials"}, "values": {"magnetic_order": "ferromagnetic", "kind_of_order_is_decided_in_this_method": true, "net_moment_μB_per_formula_unit": 13.57, "magnetisation_T": 0.87, "site_moments_μB": {"La": -0.2, "Co1": 1.66, "Co2": 1.82, "Co3": 1.82, "Co4": 1.74, "Al": -0.05}, "spin_polarisation_at_fermi_level_percent": -46, "list_of_orders": [{"order": "parallel spins", "energy_meV_per_magnetic_atom": 0}, {"order": "spins opposed in none of the Co2–Co4 pairs at 2.38 Å, none of the Co3–Co4 pairs at 2.41 Å and half of the Co1–Co2 pairs at 2.61 Å", "energy_meV_per_magnetic_atom": 14.6}, {"order": "spins opposed in none of the Co2–Co4 pairs at 2.38 Å, none of the Co3–Co4 pairs at 2.41 Å and all of the Co1–Co2 pairs at 2.61 Å", "energy_meV_per_magnetic_atom": 41}, {"order": "spins opposed in all of the Co2–Co4 pairs at 2.38 Å, none of the Co3–Co4 pairs at 2.41 Å and none of the Co1–Co2 pairs at 2.61 Å", "energy_meV_per_magnetic_atom": 118}]}, "ground_state": {"method": "r²SCAN", "program": "dft", "energy_above_hull_meV_per_atom": 84}, "notes_on_the_results": {"notes": ["By their coarse meshes of k-points, the list's energies can be several meV off.", "The polarisation is averaged over about 0.1 eV, and is negative since it favours the minority spin.", "This is the lowest state found from 22 collinear starts. The list's distances and energies, per Co, are from rougher runs with fewer k-points, on the structure relaxed from parallel spins. With the two compared states relaxed and with the full k-points, the best other state lies 11.6 meV per Co higher. The list leaves out further states, from +85 up."]}}